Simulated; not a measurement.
{"formula": "CuInSn", "space_group": "C2/m", "property": "Mössbauer parameters", "of": {"nucleus": "119Sn"}, "method": {"name": "r²SCAN", "program": "dft", "known_error": "In our tests its isomer shifts missed 27 measured ones by 0.12 mm/s on average, and its splittings were typically a quarter off, and too large for tin(II)."}, "notes": ["The parameters are for atoms at rest. Velocities are for the γ ray of 23.87 keV. The splitting has the sign of eQVzz, for the excited level's tabulated quadrupole moment Q of −132 mb (Stone, IAEA, INDC(NDS)-0833, 2021).", "The isomer shift is against CaSnO₃ or SnO₂, from the density at the nucleus by a straight line that is fitted to the measured shifts of 27 sites. How well it ranks similar crystals hasn't been tested.", "Spin–orbit coupling is left out, which can move the gradients at and beside In and Sn. In our tests it moved some heavy elements' by next to nothing, and Bi's in Bi₂Se₃ by over half.", "The remaining notes are on the crystal's structure and ground state.", "r²SCAN puts grey tin, the reference for Sn, about 0.1 eV per atom too far below white tin, the metal (against the real difference in Mehl et al., arXiv:2010.07168). So a metal's formation energy can be about 0.1 eV too high for each Sn atom, as our fit to measured intermetallics also finds, with a wide scatter. That changes its energy above the hull only where elemental Sn is a competing phase."], "caution": "The crystal's structure or ground state is in some doubt; see the notes after the results.", "values": {"sites": {"Sn": {"isomer_shift_mm_per_s": 2.43, "quadrupole_splitting_mm_per_s": 0.85, "Vzz_1e21_V_per_m2": -10.1, "asymmetry": 0.31, "Vzz_axis": "at 25° to its shortest bond (to Cu)"}}}, "structure": {"cell": {"a": 12.435, "b": 4.126, "c": 5.101, "beta": 104.15}, "sites": [["Cu", "4i", 0.2278, 0, 0.3516], ["In", "4i", 0.4314, 0, 0.7143], ["Sn", "4i", 0.1544, 0, 0.8187]], "relaxed_in": "r²SCAN", "starting_structure": "a calculated one from the Alexandria database"}, "ground_state": {"method": "r²SCAN", "program": "dft", "energy_above_hull_meV_per_atom": 87, "magnetic_order": "none"}, "notes_on_the_results": {"notes": ["By Löwdin's projections, Sn's valence shell holds 1.58 s and 2.60 p electrons, of which the p orbital along the axis of Vzz holds 0.97 electrons, and the two across it 0.82 each on average. These counts move charge from anions to cations, so they compare only between sites with like neighbours, and to about 0.03 electron. In our tests an imbalance of under 0.2 electron followed the gradient poorly. In a few test crystals an s electron was worth about +3.6 mm/s of shift, and a p electron −0.4.", "The remaining notes are on the crystal's structure and ground state.", "Another structure of this formula, one from Alexandria in space group F-43m, lies 61 meV per atom below the crystal."]}, "run_times": {"this_property": ["r²SCAN single point with electric field gradients, 2 runs (6 atoms): 13 s (1,625 k-points) and 25 s (3,360 k-points) on 16 vCPUs.", "r²SCAN single point (6 atoms, 720 k-points): 70 s on 4 vCPUs (Intel Xeon).", "Together these used 15 vCPU-minutes."]}}